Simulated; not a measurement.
{"formula": "CrS2IO8", "space_group": "C2/m", "property": "magnetic ordering temperature, exchange couplings and magnons", "method": {"name": "r²SCAN+U (U = 1 eV on Cr) fit to collinear orders' energies, with a classical Monte Carlo", "program": "The DFT code and UppASD 6.0.2", "known_error": "On oxides and fluorides with a U it was mostly too low, and came within a quarter of the measured ordering temperature for 7 of 9 in our first test but only 1 of 11 in a second, where it gave 0.1 to 2 times the measured one, and it was far too high for a ferromagnetic iodide."}, "notes": ["These values belong to the calculated collinear order, which may well not be the real one, and another order would have others.", "The couplings are from the energies of collinear orders, with the relaxed crystal held. 10 runs were made, in cells of up to 24 atoms. The k-meshes have 30 to 36 points.", "The Curie–Weiss temperature is much rougher than an ordering temperature, and can have the wrong sign where couplings compete.", "A coupling's neighbours are the number of such pairs that an atom of its first site has, on average.", "With the same couplings, quantum spins S would have mean-field and Curie–Weiss temperatures (S + 1)/S times as large as these classical ones.", "With a U the couplings and magnons may still be too strong. Classical spins order too low, which can hide that in the temperature.", "The values leave out spin–orbit coupling.", "The remaining notes are on the crystal's structure and ground state.", "In our tests on oxides, the gap in r²SCAN with a U missed measured ones by 0.5 eV on average, and was about as often too wide as too narrow.", "With spin–orbit coupling a gap in r²SCAN+U is usually too narrow, so it needn't be nearer the real one than the gap without.", "r²SCAN+U can choose the wrong magnetic order, or give one to a crystal that really has none."], "caution": "Some of these results are doubtful; see the notes after them.", "values": {"neel_temperature_K": null, "mean_field_temperature_K": 21, "curie_weiss_temperature_K": -24, "model_keeps_the_order": null, "magnon_bandwidth_meV": null, "mean_spins_with_what_they_induce_μB": {"Cr": 3.0}, "chief_couplings": [{"pair": "Cr–Cr", "distance_Å": 4.99, "neighbours": 4, "spins": "half opposed", "J_meV": -0.19}, {"pair": "Cr–Cr", "distance_Å": 5.15, "neighbours": 2, "spins": "opposed", "J_meV": -2.72}]}, "structure": {"cell": {"a": 8.548, "b": 5.152, "c": 8.863, "beta": 101.97}, "sites": [["Cr", "2a", 0, 0, 0], ["S", "4i", 0.3133, 0, 0.8195], ["I", "2c", 0, 0, 0.5], ["O", "4i", 0.2002, 0, 0.9231], ["O", "4i", 0.2381, 0, 0.6539], ["O", "8j", 0.0843, 0.267, 0.1537]], "relaxed_in": "r²SCAN+U (U = 1 eV on Cr)", "starting_structure": "a calculated one from the Alexandria database"}, "ground_state": {"method": "r²SCAN+U", "program": "dft", "energy_above_hull_meV_per_atom": 48, "magnetic_order": "antiferromagnetic"}, "notes_on_the_results": {"notes": ["They are fitted to E = −Σ J e·e over pairs of unit vectors, so a positive J favours parallel spins. There are 4 couplings, out to 9.4 Å, which take in those of longer bonds. Of the couplings, 2 are too small to tell from none, and taken as none. The fit has no separate term for 2 bonds within that reach, the shortest at 8.55 Å, so their couplings are either missing or taken in by others. The fit misses the energies by 0.03 meV per spin, where those energies span 5.9 meV per spin.", "All of one atom's couplings add up to: Cr +5.45 meV. In such a sum each counts as positive where it favours this order. In the model, parallel spins lie 5.8 meV per spin above this order, with the structure held.", "Cooled in UppASD, the model ends in a spiral or canted state, 0.01 meV per spin below this order. That gain is 0.2% of the cooled state's energy. In that state the Cr–Cr pairs at 4.99 Å that are parallel in this order have a mean cosine of +0.17, and the Cr–Cr pairs at 4.99 Å that are opposed in this order have a mean cosine of −0.24. The gain is under twice what the fit misses its own energies by, so it doesn't show which state is really lower.", "In a classical Monte Carlo (UppASD) the cooled state orders at 1.0 K, against 21 K in mean field. Since that state isn't the collinear order that was calculated, only the mean-field figure, which is nearly the same for both, is given as a value. In two directions or three the order has next to no stiffness against a slow twist, since its couplings are weak there, or cancel. The Monte Carlo's figure then rests on what little holds the order together, and on the shape of the sample that was simulated, so it isn't given as a value. Whether and where the real crystal orders would also depend on quantum fluctuations and on the anisotropy, which is left out."]}, "run_times": {"this_property": ["r²SCAN+U single point, 10 runs (24 atoms, spin-polarised): from 5 s to 14 s (both of those: 32 k-points) on 16 vCPUs, summing to 81 s.", "UppASD, classical Heisenberg Monte Carlo temperature scan with the model's ground state and spin waves (2 spins and 6 couplings per cell, supercells of some thousands of spins): 56 s on 16 vCPUs (AMD EPYC).", "Together these used 37 vCPU-minutes."]}}